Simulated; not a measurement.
{"material": "amorphous SiO₂/largely crystalline HfO₂ with an oxide layer of 75% Ga and 25% W", "family": "dipole layers between amorphous silica and largely crystalline hafnia", "design": {"dopant": "W", "codopant": "Ga", "share": 75}, "added_cations_1e14_per_cm2": {"Ga": 5.44, "W": 1.81}, "method": "Learned potentials made this structure. NEP89 quenched the two films, and PET-MAD relaxed them, and then, with every mass set to 25 u, melted the middle of the stack at 5000 K, held it at 3200 K for 4.5 ps, cooled it to 1400 K in 9 ps and then to 100 K, and relaxed it. r²SCAN at 500 eV (PAW, Γ point, dipole correction) then relaxed it for up to 12 steps, towards 0.12 eV/Å. Atoms tagged 0 stayed where the potentials put them, and those tagged 2 moved as one body. The undoped stacks' and crystalline oxides' values were calculated beforehand in the DFT code, with the same PAW files. A threshold shift is the vacuum step of a blank, which is the same stack with a layer of HfO₂, less this stack's.", "check_against_measurements": "This method missed its check: for six elements, differences between mean shifts were 0.32 V off, where 0.25 was allowed and predicting no change gives 0.44. That supports a large change's direction, and not its size. The other quantities are unchecked. No measured shift was compared for Ga. No measured shift was compared for W.", "limits": "There is no silicon channel, gate metal or fixed charge, and the layer was put at the interface by hand. The potentials have no explicit long-range electrostatics. PET-MAD's energies favour large dipoles more than r²SCAN's do, so it probably exaggerates differences between layers. The slab's free faces can set its gap. The melt's height is fixed by an assumed volume for each oxide, which the added thickness mostly repeats.", "note": "This is one small glass. Its step scatters from glass to glass by 0.6 to 1.2 V, depending on the layer, so only the mean of many is a prediction. A state's shares are as the DFT code divides it among the atoms, and another division would give other shares.", "zero_of_the_shifts": "The blank only adds HfO₂ to HfO₂, which should shift nothing, yet its vacuum step lies 0.26 ± 0.05 V from that of the stack with no layer, for an unknown cause. So the zero of these shifts is unsure by about that much, and those from the blank were mostly more negative than the measured ones.", "threshold_shift_of_all_cells_V": {"mean": 0.185, "standard_error": 0.071, "cells": 127, "mean_from_the_stack_with_no_layer": 0.453}, "r2SCAN": {"vacuum_step_hafnia_less_silica_eV": -2.896, "slab_gap_eV": 3.489, "highest_filled_state_shares": {"O": 0.95, "Si": 0.03, "Hf": 0.0, "W": 0.0, "Ga": 0.02}, "lowest_empty_state_shares": {"O": 0.41, "Si": 0.0, "Hf": 0.57, "W": 0.02, "Ga": 0.0}, "threshold_shift_V": 1.371, "largest_force_left_eV_per_angstrom": 0.088, "dopants": {"Ga": {"effective_coordination_number": 3.98, "oxygen_bond_angstrom": 1.869, "share_of_its_oxygens_on_Si": 0.48, "share_of_its_oxygens_on_Hf": 0.43}, "W": {"effective_coordination_number": 4.15, "oxygen_bond_angstrom": 1.804, "share_of_its_oxygens_on_Si": 0.22, "share_of_its_oxygens_on_Hf": 0.33}}, "Si_O_Si_bridges": 41, "oxygens_on_one_Si": 14, "O_O_bonds": 0}, "structure_from_the_learned_potentials": {"cell_angstrom": [10.5, 10.5, 29.0], "elements": "O Si Si O O O Si O O O O Si O Si Si O Si Si O O O Si Si O O O O O O O O O Si O O O Si Si O O O Si O O O O Si O Si O Si O O O O Si O O Si Si O O Si Si O O Si O Si O O O Hf O O Hf O O Hf O O O Hf Hf Hf O O Hf O O Hf O O Hf O O O Hf O O O O O O Hf Hf O O O O O O O O O O O Hf Hf O O O O O O Hf Hf O O Hf O O Hf Hf Hf O O O O Hf O Hf Hf Hf W O O O O Ga W O Ga Ga O Ga O O Ga O O O O Ga O O O", "tags": "11011110011110101111101110110111100101000000001100000110011111001001000012212211222112212211122211111112211121121222122111212212221122222111122111111111111111111111111", "positions_angstrom": [[1.532, 2.538, 9.498], [1.526, 7.917, 9.305], [0.545, 3.571, 8.795], [0.459, 3.308, 12.122], [10.35, 4.53, 9.881], [8.314, 3.832, 11.971], [4.767, 1.509, 11.749], [4.433, 6.752, 5.208], [5.133, 9.379, 5.704], [9.17, 1.728, 13.079], [4.85, 5.505, 9.439], [9.924, 6.023, 10.334], [8.559, 5.265, 15.625], [8.955, 9.348, 6.844], [7.542, 9.115, 14.524], [5.259, 4.156, 5.264], [0.068, 9.141, 14.425], [8.207, 2.143, 17.172], [0.312, 3.715, 20.147], [5.653, 9.149, 10.215], [5.739, 4.984, 12.263], [8.358, 6.497, 8.098], [0.574, 9.716, 11.466], [6.094, 2.421, 12.095], [3.469, 2.449, 11.972], [4.256, 7.725, 7.645], [8.457, 6.349, 9.738], [10.219, 6.169, 11.892], [6.817, 6.023, 8.022], [4.82, 0.144, 12.603], [1.418, 8.641, 15.14], [7.416, 0.44, 9.562], [5.833, 0.062, 9.437], [9.848, 2.943, 7.82], [9.446, 10.3, 8.058], [1.67, 8.889, 10.574], [4.066, 5.213, 5.642], [9.445, 2.656, 11.802], [5.896, 3.523, 7.674], [5.955, 1.586, 5.749], [10.474, 4.151, 5.531], [6.244, 3.152, 6.128], [1.408, 8.662, 7.881], [2.59, 8.597, 5.641], [10.284, 9.016, 5.919], [8.441, 7.936, 7.418], [6.73, 3.798, 11.593], [9.39, 1.824, 10.386], [6.064, 0.06, 6.362], [7.864, 3.404, 5.942], [1.165, 8.214, 6.348], [2.559, 4.74, 5.194], [1.379, 4.453, 7.697], [4.9, 1.176, 10.156], [1.187, 0.628, 11.838], [1.242, 4.994, 6.146], [0.971, 6.608, 6.177], [2.654, 6.762, 9.371], [9.104, 1.131, 14.548], [9.015, 0.369, 9.582], [7.367, 0.768, 17.347], [6.787, 3.992, 10.001], [9.262, 3.897, 6.606], [3.867, 6.323, 8.435], [9.7, 9.795, 10.582], [5.434, 0.229, 7.862], [4.122, 8.143, 6.047], [0.173, 7.087, 9.39], [6.134, 4.733, 8.735], [9.126, 5.378, 7.248], [7.634, 10.082, 6.205], [3.843, 5.244, 7.241], [3.022, 1.86, 16.86], [5.498, 7.549, 21.989], [5.497, 10.272, 21.796], [2.232, 5.537, 15.986], [8.998, 7.548, 21.988], [7.25, 5.062, 23.75], [5.657, 7.597, 17.101], [3.493, 7.603, 16.814], [9.0, 10.272, 21.796], [0.247, 2.622, 23.8], [8.998, 3.769, 23.377], [8.935, 4.056, 19.742], [2.214, 4.063, 19.772], [3.747, 5.063, 23.751], [8.996, 2.298, 21.988], [8.811, 7.448, 19.36], [3.747, 7.871, 23.803], [7.247, 2.621, 23.806], [8.906, 0.176, 19.582], [0.248, 0.816, 20.197], [9.052, 2.177, 18.589], [8.999, 9.018, 23.379], [0.248, 7.871, 23.802], [0.248, 10.313, 23.753], [5.669, 5.428, 17.582], [1.889, 7.1, 18.903], [7.352, 6.218, 20.236], [10.411, 0.22, 14.812], [0.296, 6.818, 20.082], [4.92, 1.906, 17.495], [7.944, 7.428, 17.522], [0.247, 5.063, 23.751], [1.998, 3.768, 23.377], [5.55, 9.273, 19.897], [2.671, 8.843, 19.4], [2.23, 5.168, 18.13], [7.248, 10.311, 23.753], [5.316, 9.599, 17.99], [3.445, 6.118, 20.127], [8.999, 5.022, 21.793], [4.261, 3.67, 19.812], [1.998, 10.271, 21.796], [5.498, 5.023, 21.794], [5.498, 2.298, 21.99], [7.0, 0.978, 20.166], [5.498, 3.769, 23.377], [7.247, 6.434, 22.277], [0.204, 8.924, 12.831], [7.756, 0.239, 14.553], [9.213, 5.449, 18.45], [1.998, 2.297, 21.988], [7.507, 8.995, 19.926], [3.748, 2.622, 23.803], [3.747, 1.182, 22.279], [5.493, 5.397, 19.639], [7.248, 7.87, 23.804], [1.997, 5.022, 21.794], [1.998, 9.018, 23.378], [0.704, 6.809, 17.057], [5.383, 7.435, 19.158], [0.247, 6.433, 22.276], [5.499, 9.019, 23.379], [0.246, 1.183, 22.278], [1.997, 7.549, 21.986], [3.748, 10.312, 23.754], [6.165, 3.837, 14.794], [2.286, 2.26, 18.707], [2.067, 0.237, 19.486], [2.626, 5.332, 12.086], [7.247, 1.183, 22.279], [3.747, 6.434, 22.276], [5.527, 2.198, 19.39], [6.803, 4.874, 15.984], [6.838, 3.699, 19.782], [9.056, 2.181, 15.79], [4.407, 7.545, 12.365], [6.949, 8.597, 13.137], [9.416, 6.427, 16.762], [4.18, 5.851, 12.768], [2.607, 3.57, 16.02], [5.724, 0.207, 16.555], [5.574, 9.091, 12.036], [4.024, 0.785, 20.111], [0.802, 5.057, 12.795], [2.0, 0.081, 17.433], [9.071, 8.475, 14.869], [2.731, 9.273, 16.244], [0.954, 5.373, 14.555], [3.95, 0.2, 15.796], [7.277, 3.457, 17.23], [6.398, 9.06, 15.738], [1.849, 2.184, 11.239], [3.756, 5.775, 14.483], [6.141, 6.505, 15.44], [9.832, 9.14, 18.848]]}, "structure_after_r2SCAN": {"cell_angstrom": [10.5, 10.5, 29.0], "elements": "O Si Si O O O Si O O O O Si O Si Si O Si Si O O O Si Si O O O O O O O O O Si O O O Si Si O O O Si O O O O Si O Si O Si O O O O Si O O Si Si O O Si Si O O Si O Si O O O Hf O O Hf O O Hf O O O Hf Hf Hf O O Hf O O Hf O O Hf O O O Hf O O O O O O Hf Hf O O O O O O O O O O O Hf Hf O O O O O O Hf Hf O O Hf O O Hf Hf Hf O O O O Hf O Hf Hf Hf W O O O O Ga W O Ga Ga O Ga O O Ga O O O O Ga O O O", "tags": "11011110011110101111101110110111100101000000001100000110011111001001000012212211222112212211122211111112211121121222122111212212221122222111122111111111111111111111111", "positions_angstrom": [[1.534, 2.54, 9.511], [1.561, 7.923, 9.295], [0.545, 3.571, 8.795], [0.448, 3.16, 12.085], [10.37, 4.547, 9.881], [8.32, 3.662, 11.989], [4.792, 1.342, 11.736], [4.433, 6.752, 5.208], [5.133, 9.379, 5.704], [9.216, 1.471, 12.979], [4.849, 5.497, 9.455], [9.915, 6.023, 10.359], [8.636, 4.808, 15.334], [8.955, 9.348, 6.844], [7.604, 8.721, 14.284], [5.259, 4.156, 5.264], [0.106, 8.752, 14.226], [8.204, 1.683, 16.968], [0.236, 3.178, 19.866], [5.6, 8.993, 10.108], [5.732, 4.783, 12.188], [8.358, 6.497, 8.098], [0.634, 9.668, 11.383], [6.147, 2.236, 11.97], [3.506, 2.291, 12.016], [4.256, 7.725, 7.645], [8.469, 6.361, 9.731], [10.129, 6.06, 11.943], [6.817, 6.023, 8.022], [4.919, -0.031, 12.582], [1.423, 8.154, 14.918], [7.391, 0.298, 9.615], [5.807, -0.054, 9.414], [9.848, 2.943, 7.82], [9.446, 10.3, 8.058], [1.801, 8.97, 10.484], [4.066, 5.213, 5.642], [9.452, 2.5, 11.772], [5.896, 3.523, 7.674], [5.955, 1.586, 5.749], [10.474, 4.151, 5.531], [6.244, 3.152, 6.128], [1.408, 8.662, 7.881], [2.59, 8.597, 5.641], [10.284, 9.016, 5.919], [8.441, 7.936, 7.418], [6.764, 3.637, 11.524], [9.371, 1.763, 10.32], [6.064, 0.06, 6.362], [7.864, 3.404, 5.942], [1.165, 8.214, 6.348], [2.559, 4.74, 5.194], [1.379, 4.453, 7.697], [4.83, 1.008, 10.149], [1.192, 0.571, 11.862], [1.242, 4.994, 6.146], [0.971, 6.608, 6.177], [2.647, 6.732, 9.362], [9.181, 0.745, 14.381], [8.995, 0.304, 9.572], [7.312, 0.342, 17.085], [6.844, 3.967, 9.961], [9.262, 3.897, 6.606], [3.867, 6.323, 8.435], [9.739, 9.753, 10.55], [5.434, 0.229, 7.862], [4.122, 8.143, 6.047], [0.196, 7.15, 9.53], [6.134, 4.733, 8.735], [9.126, 5.378, 7.248], [7.634, 10.082, 6.205], [3.843, 5.244, 7.241], [3.011, 1.366, 16.553], [5.438, 6.946, 21.723], [5.437, 9.67, 21.529], [2.31, 5.106, 15.806], [8.937, 6.946, 21.721], [7.189, 4.46, 23.484], [5.69, 7.102, 16.816], [3.545, 7.093, 16.513], [8.94, 9.669, 21.53], [0.187, 2.019, 23.534], [8.938, 3.167, 23.111], [8.864, 3.548, 19.445], [2.146, 3.499, 19.486], [3.687, 4.461, 23.484], [8.936, 1.696, 21.721], [8.763, 6.904, 19.09], [3.687, 7.269, 23.536], [7.187, 2.018, 23.54], [8.853, -0.386, 19.33], [0.199, 0.242, 19.934], [9.0, 1.626, 18.407], [8.939, 8.416, 23.113], [0.188, 7.268, 23.536], [0.188, 9.711, 23.487], [5.677, 4.927, 17.294], [1.834, 6.587, 18.726], [7.325, 5.616, 19.952], [10.473, -0.18, 14.675], [0.228, 6.285, 19.866], [4.884, 1.411, 17.247], [7.936, 6.894, 17.242], [0.186, 4.461, 23.484], [1.938, 3.166, 23.111], [5.495, 8.713, 19.622], [2.669, 8.326, 19.134], [2.187, 4.671, 17.909], [7.187, 9.709, 23.487], [5.344, 9.094, 17.728], [3.417, 5.58, 19.886], [8.939, 4.42, 21.527], [4.201, 3.121, 19.533], [1.938, 9.669, 21.53], [5.438, 4.42, 21.528], [5.438, 1.695, 21.724], [6.928, 0.381, 19.908], [5.438, 3.167, 23.111], [7.187, 5.831, 22.011], [0.279, 8.706, 12.636], [7.843, -0.162, 14.352], [9.227, 4.946, 18.17], [1.938, 1.695, 21.722], [7.459, 8.42, 19.682], [3.688, 2.019, 23.537], [3.687, 0.58, 22.012], [5.441, 4.842, 19.34], [7.188, 7.268, 23.538], [1.937, 4.42, 21.528], [1.938, 8.416, 23.112], [0.725, 6.395, 16.915], [5.36, 6.889, 18.879], [0.187, 5.83, 22.01], [5.438, 8.417, 23.113], [0.186, 0.58, 22.011], [1.937, 6.947, 21.72], [3.688, 9.71, 23.488], [6.277, 3.33, 14.57], [2.233, 1.729, 18.407], [2.019, -0.284, 19.187], [2.57, 5.156, 11.908], [7.187, 0.581, 22.013], [3.687, 5.831, 22.01], [5.469, 1.633, 19.151], [6.885, 4.414, 15.726], [6.77, 3.125, 19.536], [9.128, 1.75, 15.654], [4.378, 7.358, 12.316], [6.991, 8.273, 12.886], [9.483, 5.946, 16.494], [4.15, 5.632, 12.582], [2.685, 3.129, 15.791], [5.711, -0.272, 16.287], [5.563, 8.891, 11.922], [3.957, 0.241, 19.858], [0.774, 4.903, 12.679], [2.01, -0.451, 17.165], [9.117, 8.063, 14.628], [2.761, 8.756, 15.986], [0.965, 5.05, 14.459], [3.957, -0.308, 15.54], [7.386, 3.066, 17.047], [6.452, 8.606, 15.49], [1.891, 2.095, 11.218], [3.765, 5.413, 14.291], [6.201, 6.022, 15.16], [9.779, 8.598, 18.571]]}, "run_times": ["melt and quench of 2 cells with the learned potential PET-MAD, 64 runs (167 atoms): 2,090 to 6,713 s each on 4 vCPUs (AMD EPYC, Intel Xeon).", "r²SCAN relaxation, 127 runs (167 atoms): 114 to 1,337 s each on 16 vCPUs (AMD EPYC, Intel Xeon).", "HSE06 single point, 4 runs (167 atoms): 432 to 1,443 s each on 16 vCPUs (AMD EPYC, Intel Xeon)."]}